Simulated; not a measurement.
{"formula": "In2AsP", "space_group": "R3m", "property": "point defect", "of": {"defect": "C on As's site"}, "method": {"name": "r²SCAN+rVV10 supercell at one k-point, searched from several starting structures in PBEsol, corrected for its size, and set against HSE06's band edges", "program": "VASP 6.6.1, with our DFT code for the band edges and the permittivity, and pydefect 0.10.1 for the correction", "known_error": "Twenty-four acceptors' levels were 0.26 eV from measured ones on average, and mostly too deep; formation energies were 0.5 eV off for Schottky and Frenkel pairs, nearly all in halides, and a like calculation of neutral oxygen vacancies was 0.8 eV off."}, "notes": ["Only the nearest neighbours are listed, so longer bonds may be left out."], "caution": "Some of these results are doubtful; see the notes after them.", "values": {"host_band_gap_eV": 0.83, "stable_charges": [0, -1], "transition_levels": [{"charges": "0/-1", "above_valence_band_eV": 0.02, "below_conduction_band_eV": 0.81, "kind": "shallow acceptor"}], "formation_energy_with_fermi_level_at_valence_band_top_eV": {"0": 2.86, "-1": 2.88}, "formation_energy_with_fermi_level_in_mid_gap_eV": 2.47, "growth_for_these_energies": {"favours_the_defect": "most", "chemical_potentials_from_elements_at_0_K_eV": {"C": 0.0, "As": -0.72}, "in_equilibrium_with": ["the phases into which the crystal would decompose, in its place", "elemental C", "elemental In", "solid InP from the Materials Project"]}}, "structure": {"cell": {"a": 4.23, "c": 20.728}, "sites": [["In", "3a", 0, 0, 0], ["In", "3a", 0, 0, 0.4955], ["As", "3a", 0, 0, 0.6224], ["P", "3a", 0, 0, 0.1231]], "relaxed_in": "r²SCAN+rVV10", "starting_structure": "a calculated one from the Alexandria database"}, "ground_state": {"method": "r²SCAN+rVV10", "program": "our DFT code", "energy_above_hull_meV_per_atom": 6, "magnetic_order": "none"}, "notes_on_the_results": {"notes": ["Charges from +1 to −1 were calculated, in a supercell of 48 atoms whose images lie 11.2 Å apart. There, at one mean-value k-point, away from Γ, VASP relaxed eight defect structures with PBEsol, and then, with r²SCAN+rVV10, the best at each charge that the defect held. A relaxation stops, often at its first step in the second functional, once it is predicted to gain under 4 meV more in the first or 8 meV in the second, and that gain is counted. One that runs out of steps may have up to 50 meV left. The size correction (after Kumagai and Oba) uses a static permittivity of 13.9 to 14.0 by axis. Across a direct gap of only 0.54 eV that permittivity may be too large, and so the correction too small.", "Aligned by the mean electrostatic potential, HSE06's valence-band top lies 0.18 eV below r²SCAN+rVV10's, and its conduction-band bottom 0.14 eV above r²SCAN+rVV10's, whose gap is 0.52 eV with the supercell's settings. Unless it is said below, a deep level stays put while those edges move, so its depth changes by that edge's shift.", "The level (0/−1) is shallow: no deeper state of its hole was found by a search that began in PBEsol, and a hydrogen-like model with a calculated band mass of 0.33 free-electron masses binds it by roughly 0.023 eV.", "At a charge of −1, it has 4 In at 2.23 Å, where As had 4 In at 2.61 Å.", "These energies put the crystal 6 meV per atom above its competing phases of other formulas, which is within the functional's error, so it is taken as level with them, which narrows the chemical potentials' range or fixes them.", "With the Fermi level at the valence-band top, the formation energy is 4.37 eV at a charge of +1. By these runs that charge is never stable, and in a larger cell the defect may not keep it.", "Another form of this crystal is 4 meV per atom lower, so this one may be unstable to a distortion that this supercell can't hold.", "The remaining notes are on the crystal's structure and ground state.", "At its size, the gap in r²SCAN+rVV10 is typically 20 to 40% too narrow, by our tests, and can be under half the real one."]}, "run_times": {"this_property": ["Our DFT code, r²SCAN single point, 2 runs (4 atoms): 6 s (108 k-points) and 7 s (392 k-points) on 4 vCPUs (AMD EPYC).", "Our DFT code, r²SCAN single point with band energies, 5 runs (4 atoms): from 6 s (242 k-points, bands at 19 k-points) to 13 s (242 k-points, bands at 150 k-points) on 4 vCPUs (AMD EPYC), summing to 38 s.", "Our DFT code, HSE06 single point with band energies (4 atoms, 196 k-points, bands at 2 k-points): 26 s on 16 vCPUs (AMD EPYC).", "Our DFT code, r²SCAN DFPT Γ-point phonons, permittivity and Born charges with their ground state (4 atoms, 392 k-points, further k-points of its own for the field's response): 47 s on 16 vCPUs (AMD EPYC).", "pydefect, finite-size charge corrections, 7 runs: 2 to 3 s each on 4 vCPUs (AMD EPYC), summing to 16 s.", "Its runs, timed or not, include those on the perfect crystal, and any on an element, but not those behind its hull of competing phases."]}}